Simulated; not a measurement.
{"material": "amorphous B₀.₆Si₀.₄O₁.₂₄N₀.₃₁ on 4H-SiC", "family": "amorphous insulators on GaN and silicon carbide", "design": {"channel": "4H-SiC", "host": "B", "guest": "Si", "share": 0.4, "nitrogen": 0.2}, "what": "one periodic stack of amorphous B₀.₆Si₀.₄O₁.₂₄N₀.₃₁ and 4H-SiC(0001), with two interfaces", "formula": "B29C120H24N17O68Si139", "method": "Quenched from the melt with the learned potential PET-MAD, and partly relaxed in r²SCAN with the channel's inner planes held. The barriers use this stack's line-up, HSE06 edges for the channel, and dielectric-dependent PBE0 edges for the vibrating glass. The channel is two mirrored halves, whose backs are capped with hydrogen and face each other across a gap.", "check_against_measurements": {"summary": "Barriers for holes were compared with 18 photoemission values from three groups, mostly of simple oxides on GaN. A change of insulator within one group's values was 0.63 eV off, against 1.03 eV for predicting no change, but among the metal oxides alone it was hardly better than predicting no change. Barriers for electrons failed the same check (1.6 eV off, no better than no change), and oxynitrides, the interface's own dipole and the other properties are unchecked.", "properties": {"barrier for holes": {"bar": "missed, with an error in a change of 0.63 eV, where 0.5 was allowed and predicting no change gives 1.03", "least_change_taken_as_resolved": "0.65 eV"}}, "failed": {"barrier for electrons": "an error in a change of 1.63 eV, against a bar of 0.50 and 1.60 for predicting no change"}}, "known_limit": "Against 12 measured cases on GaN and SiC, ten of this method's conduction edges were within about 0.8 eV, as often high as low. MgO's was about 3 eV too low, and that of an oxide of Al and Ti 1.5 eV too high. So a change in the barrier for electrons between insulators was no better than predicting none.", "caveats": ["By our own rule, a cell is partly crystallised if its cations' strongest Bragg peak is over half a perfect crystal's. Glassy ones have 0.15 to 0.4 of it, and some lie between.", "The hybrid's gaps of these glasses can miss those of real films by about 2 eV either way. Silica's is 9.9 eV against a measured 8.9 (Afanas'ev and Stesmans, 2000), and MgO's barriers on GaN are 2.3 eV for holes and 0.1 for electrons, against a measured 1.2 and 2.8 (Supardan and colleagues, 2019)."], "quench_ps": 13.8, "partly_crystallised": false, "strongest_bragg_peak_of_the_cations": 0.299, "barriers_ev": {"electrons": 3.352, "holes": 1.768}, "r2scan_gap_at_one_k_point_ev": 0.333, "largest_force_left_ev_angstrom": 0.136, "structure_from_learned_potential": {"lattice_angstrom": [[9.228, 5.328, 0.0], [-9.228, 5.328, 0.0], [0.0, 0.0, 48.001]], "sites_fractional": [["Si", 0.9999, 0.5041, 0.5709], ["Si", 0.1607, 0.8371, 0.5715], ["Si", 0.0028, 0.0026, 0.5697], ["Si", 0.1756, 0.3408, 0.5705], ["Si", 0.3336, 0.676, 0.5708], ["Si", 0.3322, 0.1651, 0.5686], ["Si", 0.4959, 0.5065, 0.569], ["Si", 0.6647, 0.8283, 0.5709], ["Si", 0.5039, 0.0011, 0.5715], ["Si", 0.658, 0.335, 0.5728], ["Si", 0.8315, 0.6657, 0.5704], ["Si", 0.844, 0.1709, 0.5722], ["C", 0.1652, 0.6717, 0.5583], ["C", 0.3334, 0.9979, 0.5578], ["C", 0.1677, 0.1701, 0.5566], ["C", 0.3315, 0.5079, 0.5568], ["C", 0.5024, 0.8356, 0.5574], ["C", 0.4968, 0.3367, 0.5574], ["C", 0.6672, 0.6662, 0.5571], ["C", 0.832, 0.9995, 0.5587], ["C", 0.671, 0.1717, 0.5605], ["C", 0.829, 0.4971, 0.5584], ["C", 0.9966, 0.8342, 0.557], ["C", 0.005, 0.3389, 0.5586], ["Si", 0.1665, 0.6678, 0.5187], ["Si", 0.3329, 0.9986, 0.5185], ["Si", 0.1668, 0.1673, 0.5179], ["Si", 0.3324, 0.5013, 0.518], ["Si", 0.5003, 0.8336, 0.5184], ["Si", 0.4999, 0.3341, 0.5182], ["Si", 0.6671, 0.6667, 0.5181], ["Si", 0.8326, 0.9996, 0.5188], ["Si", 0.6678, 0.1679, 0.5195], ["Si", 0.8319, 0.4988, 0.5187], ["Si", 0.9994, 0.8334, 0.5181], ["Si", 0.001, 0.3345, 0.5188], ["C", 0.1667, 0.5, 0.5055], ["C", 0.3333, 0.8333, 0.5055], ["C", 0.1667, 1.0, 0.5055], ["C", 0.3333, 0.3333, 0.5055], ["C", 0.5, 0.6667, 0.5055], ["C", 0.5, 0.1667, 0.5055], ["C", 0.6667, 0.5, 0.5055], ["C", 0.8333, 0.8333, 0.5055], ["C", 0.6667, 1.0, 0.5055], ["C", 0.8333, 0.3333, 0.5055], ["C", 0.0, 0.6667, 0.5055], ["C", 0.0, 0.1667, 0.5055], ["Si", 0.1667, 0.5, 0.466], ["Si", 0.3333, 0.8333, 0.466], ["Si", 0.1667, 1.0, 0.466], ["Si", 0.3333, 0.3333, 0.466], ["Si", 0.5, 0.6667, 0.466], ["Si", 0.5, 0.1667, 0.466], ["Si", 0.6667, 0.5, 0.466], ["Si", 0.8333, 0.8333, 0.466], ["Si", 0.6667, 1.0, 0.466], ["Si", 0.8333, 0.3333, 0.466], ["Si", 0.0, 0.6667, 0.466], ["Si", 0.0, 0.1667, 0.466], ["C", 0.1667, 0.6667, 0.4529], ["C", 0.3333, 0.0, 0.4529], ["C", 0.1667, 0.1667, 0.4529], ["C", 0.3333, 0.5, 0.4529], ["C", 0.5, 0.8333, 0.4529], ["C", 0.5, 0.3333, 0.4529], ["C", 0.6667, 0.6667, 0.4529], ["C", 0.8333, 0.0, 0.4529], ["C", 0.6667, 0.1667, 0.4529], ["C", 0.8333, 0.5, 0.4529], ["C", 0.0, 0.8333, 0.4529], ["C", 0.0, 0.3333, 0.4529], ["Si", 0.1667, 0.6667, 0.4135], ["Si", 0.3333, 0.0, 0.4135], ["Si", 0.1667, 0.1667, 0.4135], ["Si", 0.3333, 0.5, 0.4135], ["Si", 0.5, 0.8333, 0.4135], ["Si", 0.5, 0.3333, 0.4135], ["Si", 0.6667, 0.6667, 0.4135], ["Si", 0.8333, 0.0, 0.4135], ["Si", 0.6667, 0.1667, 0.4135], ["Si", 0.8333, 0.5, 0.4135], ["Si", 0.0, 0.8333, 0.4135], ["Si", 0.0, 0.3333, 0.4135], ["C", 1.0, 0.5, 0.4005], ["C", 0.1667, 0.8333, 0.4005], ["C", 0.0, 0.0, 0.4005], ["C", 0.1667, 0.3333, 0.4005], ["C", 0.3333, 0.6667, 0.4005], ["C", 0.3333, 0.1667, 0.4005], ["C", 0.5, 0.5, 0.4005], ["C", 0.6667, 0.8333, 0.4005], ["C", 0.5, 1.0, 0.4005], ["C", 0.6667, 0.3333, 0.4005], ["C", 0.8333, 0.6667, 0.4005], ["C", 0.8333, 0.1667, 0.4005], ["Si", 1.0, 0.5, 0.3611], ["Si", 0.1667, 0.8333, 0.3611], ["Si", 0.0, 0.0, 0.3611], ["Si", 0.1667, 0.3333, 0.3611], ["Si", 0.3333, 0.6667, 0.3611], ["Si", 0.3333, 0.1667, 0.3611], ["Si", 0.5, 0.5, 0.3611], ["Si", 0.6667, 0.8333, 0.3611], ["Si", 0.5, 1.0, 0.3611], ["Si", 0.6667, 0.3333, 0.3611], ["Si", 0.8333, 0.6667, 0.3611], ["Si", 0.8333, 0.1667, 0.3611], ["C", 0.1667, 0.6667, 0.348], ["C", 0.3333, 0.0, 0.348], ["C", 0.1667, 0.1667, 0.348], ["C", 0.3333, 0.5, 0.348], ["C", 0.5, 0.8333, 0.348], ["C", 0.5, 0.3333, 0.348], ["C", 0.6667, 0.6667, 0.348], ["C", 0.8333, 0.0, 0.348], ["C", 0.6667, 0.1667, 0.348], ["C", 0.8333, 0.5, 0.348], ["C", 0.0, 0.8333, 0.348], ["C", 0.0, 0.3333, 0.348], ["H", 0.1667, 0.6667, 0.3257], ["H", 0.3333, 0.0, 0.3257], ["H", 0.1667, 0.1667, 0.3257], ["H", 0.3333, 0.5, 0.3257], ["H", 0.5, 0.8333, 0.3257], ["H", 0.5, 0.3333, 0.3257], ["H", 0.6667, 0.6667, 0.3257], ["H", 0.8333, 0.0, 0.3257], ["H", 0.6667, 0.1667, 0.3257], ["H", 0.8333, 0.5, 0.3257], ["H", 0.0, 0.8333, 0.3257], ["H", 0.0, 0.3333, 0.3257], ["Si", 0.9955, 0.5054, 0.9989], ["Si", 0.1639, 0.8355, 0.0011], ["Si", 0.9952, 0.0008, 0.9977], ["Si", 0.1643, 0.3455, 0.9969], ["Si", 0.3294, 0.6708, 0.9989], ["Si", 0.3371, 0.1749, 0.9994], ["Si", 0.5002, 0.5061, 0.0001], ["Si", 0.6679, 0.8334, 0.0008], ["Si", 0.4991, 0.0012, 0.0079], ["Si", 0.6591, 0.3266, 0.0011], ["Si", 0.8296, 0.6634, 0.0004], ["Si", 0.8283, 0.1702, 0.9998], ["C", 0.1625, 0.6694, 0.0138], ["C", 0.3329, 0.0045, 0.0132], ["C", 0.1647, 0.171, 0.0093], ["C", 0.3321, 0.5027, 0.0125], ["C", 0.5003, 0.8345, 0.0129], ["C", 0.4992, 0.3381, 0.0134], ["C", 0.6666, 0.6683, 0.0143], ["C", 0.8328, 0.0043, 0.012], ["C", 0.6655, 0.1665, 0.0155], ["C", 0.8279, 0.4965, 0.0128], ["C", 0.9961, 0.8356, 0.0127], ["C", 0.9966, 0.3366, 0.012], ["Si", 0.1652, 0.6662, 0.0524], ["Si", 0.3329, 0.0009, 0.0533], ["Si", 0.1661, 0.1682, 0.0511], ["Si", 0.3324, 0.4997, 0.0518], ["Si", 0.4999, 0.8324, 0.0531], ["Si", 0.4999, 0.335, 0.0526], ["Si", 0.6668, 0.6666, 0.0529], ["Si", 0.834, 0.0009, 0.0521], ["Si", 0.6675, 0.1673, 0.0541], ["Si", 0.8328, 0.4996, 0.0523], ["Si", 0.9986, 0.8335, 0.0522], ["Si", 0.0001, 0.3344, 0.0518], ["C", 0.1667, 0.5, 0.0655], ["C", 0.3333, 0.8333, 0.0655], ["C", 0.1667, 1.0, 0.0655], ["C", 0.3333, 0.3333, 0.0655], ["C", 0.5, 0.6667, 0.0655], ["C", 0.5, 0.1667, 0.0655], ["C", 0.6667, 0.5, 0.0655], ["C", 0.8333, 0.8333, 0.0655], ["C", 0.6667, 1.0, 0.0655], ["C", 0.8333, 0.3333, 0.0655], ["C", 0.0, 0.6667, 0.0655], ["C", 0.0, 0.1667, 0.0655], ["Si", 0.1667, 0.5, 0.1049], ["Si", 0.3333, 0.8333, 0.1049], ["Si", 0.1667, 1.0, 0.1049], ["Si", 0.3333, 0.3333, 0.1049], ["Si", 0.5, 0.6667, 0.1049], ["Si", 0.5, 0.1667, 0.1049], ["Si", 0.6667, 0.5, 0.1049], ["Si", 0.8333, 0.8333, 0.1049], ["Si", 0.6667, 1.0, 0.1049], ["Si", 0.8333, 0.3333, 0.1049], ["Si", 0.0, 0.6667, 0.1049], ["Si", 0.0, 0.1667, 0.1049], ["C", 0.1667, 0.6667, 0.118], ["C", 0.3333, 0.0, 0.118], ["C", 0.1667, 0.1667, 0.118], ["C", 0.3333, 0.5, 0.118], ["C", 0.5, 0.8333, 0.118], ["C", 0.5, 0.3333, 0.118], ["C", 0.6667, 0.6667, 0.118], ["C", 0.8333, 0.0, 0.118], ["C", 0.6667, 0.1667, 0.118], ["C", 0.8333, 0.5, 0.118], ["C", 0.0, 0.8333, 0.118], ["C", 0.0, 0.3333, 0.118], ["Si", 0.1667, 0.6667, 0.1574], ["Si", 0.3333, 0.0, 0.1574], ["Si", 0.1667, 0.1667, 0.1574], ["Si", 0.3333, 0.5, 0.1574], ["Si", 0.5, 0.8333, 0.1574], ["Si", 0.5, 0.3333, 0.1574], ["Si", 0.6667, 0.6667, 0.1574], ["Si", 0.8333, 0.0, 0.1574], ["Si", 0.6667, 0.1667, 0.1574], ["Si", 0.8333, 0.5, 0.1574], ["Si", 0.0, 0.8333, 0.1574], ["Si", 0.0, 0.3333, 0.1574], ["C", 1.0, 0.5, 0.1704], ["C", 0.1667, 0.8333, 0.1704], ["C", 0.0, 0.0, 0.1704], ["C", 0.1667, 0.3333, 0.1704], ["C", 0.3333, 0.6667, 0.1704], ["C", 0.3333, 0.1667, 0.1704], ["C", 0.5, 0.5, 0.1704], ["C", 0.6667, 0.8333, 0.1704], ["C", 0.5, 1.0, 0.1704], ["C", 0.6667, 0.3333, 0.1704], ["C", 0.8333, 0.6667, 0.1704], ["C", 0.8333, 0.1667, 0.1704], ["Si", 1.0, 0.5, 0.2098], ["Si", 0.1667, 0.8333, 0.2098], ["Si", 0.0, 0.0, 0.2098], ["Si", 0.1667, 0.3333, 0.2098], ["Si", 0.3333, 0.6667, 0.2098], ["Si", 0.3333, 0.1667, 0.2098], ["Si", 0.5, 0.5, 0.2098], ["Si", 0.6667, 0.8333, 0.2098], ["Si", 0.5, 1.0, 0.2098], ["Si", 0.6667, 0.3333, 0.2098], ["Si", 0.8333, 0.6667, 0.2098], ["Si", 0.8333, 0.1667, 0.2098], ["C", 0.1667, 0.6667, 0.223], ["C", 0.3333, 0.0, 0.223], ["C", 0.1667, 0.1667, 0.223], ["C", 0.3333, 0.5, 0.223], ["C", 0.5, 0.8333, 0.223], ["C", 0.5, 0.3333, 0.223], ["C", 0.6667, 0.6667, 0.223], ["C", 0.8333, 0.0, 0.223], ["C", 0.6667, 0.1667, 0.223], ["C", 0.8333, 0.5, 0.223], ["C", 0.0, 0.8333, 0.223], ["C", 0.0, 0.3333, 0.223], ["H", 0.1667, 0.6667, 0.2452], ["H", 0.3333, 0.0, 0.2452], ["H", 0.1667, 0.1667, 0.2452], ["H", 0.3333, 0.5, 0.2452], ["H", 0.5, 0.8333, 0.2452], ["H", 0.5, 0.3333, 0.2452], ["H", 0.6667, 0.6667, 0.2452], ["H", 0.8333, 0.0, 0.2452], ["H", 0.6667, 0.1667, 0.2452], ["H", 0.8333, 0.5, 0.2452], ["H", 0.0, 0.8333, 0.2452], ["H", 0.0, 0.3333, 0.2452], ["O", 0.366, 0.1916, 0.9657], ["O", 0.9942, 0.7826, 0.6912], ["O", 0.7318, 0.3916, 0.7904], ["O", 0.7874, 0.8088, 0.6643], ["B", 0.4643, 0.098, 0.7146], ["O", 0.6925, 0.1034, 0.6548], ["B", 0.6411, 0.7511, 0.6666], ["N", 0.698, 0.0533, 0.7911], ["N", 0.6238, 0.3049, 0.8747], ["O", 0.5246, 0.5257, 0.9656], ["B", 0.0906, 0.1044, 0.7982], ["O", 0.7786, 0.7694, 0.73], ["Si", 0.0373, 0.1785, 0.6189], ["O", 0.6198, 0.3266, 0.6071], ["Si", 0.2913, 0.7388, 0.9063], ["N", 0.8143, 0.6495, 0.9644], ["O", 0.339, 0.705, 0.6053], ["O", 0.6856, 0.7079, 0.9207], ["Si", 0.9018, 0.5829, 0.9427], ["B", 0.4311, 0.725, 0.6919], ["O", 0.0174, 0.7216, 0.9244], ["O", 0.4936, 0.891, 0.7719], ["N", 0.4741, 0.5232, 0.604], ["O", 0.4742, 0.1466, 0.6485], ["O", 0.7881, 0.4789, 0.9196], ["B", 0.7413, 0.3548, 0.7082], ["Si", 0.045, 0.4239, 0.8273], ["O", 0.4562, 0.7665, 0.9035], ["B", 0.4982, 0.252, 0.9521], ["N", 0.1255, 0.1369, 0.8276], ["B", 0.5651, 0.659, 0.6183], ["O", 0.1549, 0.3797, 0.9633], ["B", 0.7706, 0.1942, 0.6763], ["O", 0.276, 0.7677, 0.8198], ["O", 0.6552, 0.5613, 0.7675], ["B", 0.1283, 0.9627, 0.7663], ["O", 0.1536, 0.4805, 0.8002], ["O", 0.0967, 0.5795, 0.7552], ["O", 0.4539, 0.7314, 0.8542], ["O", 0.7984, 0.1724, 0.9662], ["N", 0.1215, 0.8326, 0.6076], ["B", 0.9149, 0.7997, 0.7388], ["O", 0.2423, 0.7561, 0.8752], ["O", 0.8394, 0.6551, 0.6048], ["O", 0.7104, 0.212, 0.9235], ["O", 0.0074, 0.145, 0.8712], ["O", 0.0275, 0.1862, 0.652], ["B", 0.3477, 0.3993, 0.6179], ["O", 0.2238, 0.4303, 0.75], ["B", 0.4936, 0.2518, 0.8632], ["B", 0.3564, 0.4655, 0.7397], ["B", 0.4121, 0.8347, 0.6189], ["N", 0.5029, 0.979, 0.6068], ["O", 0.3099, 0.5931, 0.683], ["B", 0.8565, 0.4875, 0.8037], ["O", 0.9456, 0.6254, 0.7945], ["O", 0.4737, 0.6047, 0.7393], ["Si", 0.6702, 0.6697, 0.9536], ["N", 0.6304, 0.2724, 0.9667], ["B", 0.9963, 0.986, 0.9358], ["O", 0.9449, 0.2986, 0.7712], ["O", 0.9393, 0.6882, 0.743], ["B", 0.078, 0.9349, 0.6198], ["O", 0.6713, 0.8118, 0.9672], ["B", 0.9635, 0.1337, 0.6773], ["B", 0.7168, 0.2193, 0.9517], ["Si", 0.1698, 0.5378, 0.9515], ["O", 0.3696, 0.1349, 0.7223], ["O", 0.486, 0.2802, 0.7622], ["B", 0.7429, 0.831, 0.9054], ["N", 0.9567, 0.2372, 0.8281], ["Si", 0.656, 0.4112, 0.7625], ["O", 0.3662, 0.3512, 0.7288], ["B", 0.2428, 0.1069, 0.8381], ["Si", 0.6584, 0.3212, 0.908], ["Si", 0.2775, 0.9107, 0.8067], ["Si", 0.1047, 0.4445, 0.7681], ["B", 0.9467, 0.0566, 0.8906], ["O", 0.8956, 0.1799, 0.6052], ["N", 0.3173, 0.6749, 0.9651], ["O", 0.6488, 0.791, 0.6047], ["O", 0.9597, 0.0749, 0.7876], ["Si", 0.6404, 0.6844, 0.7511], ["N", 0.8875, 0.9638, 0.9123], ["O", 0.6764, 0.8359, 0.8813], ["N", 0.7216, 0.3977, 0.7317], ["N", 0.0277, 0.0205, 0.6055], ["Si", 0.9853, 0.6609, 0.6185], ["O", 0.4487, 0.04, 0.8024], ["B", 0.6302, 0.9105, 0.777], ["O", 0.1003, 0.6314, 0.6905], ["O", 0.392, 0.3387, 0.6387], ["Si", 0.8795, 0.1666, 0.7948], ["O", 0.0013, 0.5289, 0.6049], ["O", 0.9709, 0.9953, 0.9631], ["O", 0.5544, 0.6592, 0.6464], ["O", 0.9704, 0.6395, 0.6515], ["O", 0.9061, 0.4468, 0.8261], ["O", 0.2095, 0.9673, 0.8298], ["O", 0.7599, 0.3163, 0.6834], ["O", 0.1655, 0.519, 0.8505], ["Si", 0.5328, 0.0358, 0.6414], ["Si", 0.9552, 0.8896, 0.6737], ["B", 0.4065, 0.2589, 0.7388], ["O", 0.2995, 0.8777, 0.9223], ["B", 0.5435, 0.0128, 0.7893], ["N", 0.999, 0.5211, 0.9626], ["O", 0.1218, 0.9969, 0.9264], ["O", 0.5064, 0.2824, 0.9251], ["O", 0.3394, 0.1524, 0.6023], ["O", 0.4212, 0.8594, 0.6476], ["B", 0.5255, 0.7749, 0.8792], ["B", 0.024, 0.6862, 0.6779], ["B", 0.239, 0.6646, 0.6933], ["O", 0.5754, 0.7787, 0.6885], ["O", 0.1863, 0.092, 0.7808], ["O", 0.0216, 0.9354, 0.747], ["O", 0.1818, 0.5744, 0.918], ["O", 0.8779, 0.1811, 0.6888], ["N", 0.1736, 0.8622, 0.7757], ["N", 0.1983, 0.3321, 0.607], ["B", 0.0334, 0.1745, 0.8412], ["O", 0.985, 0.033, 0.6907], ["O", 0.3563, 0.786, 0.7051], ["Si", 0.284, 0.6931, 0.8485], ["O", 0.5572, 0.0713, 0.7066], ["Si", 0.1569, 0.8692, 0.9351], ["N", 0.3642, 0.2005, 0.8522], ["Si", 0.4645, 0.2495, 0.6249], ["Si", 0.0452, 0.6882, 0.7669], ["O", 0.6702, 0.8116, 0.7732], ["O", 0.1663, 0.8655, 0.9683], ["O", 0.0694, 0.9349, 0.6482]]}, "structure_after_r2scan": {"lattice_angstrom": [[9.228, 5.328, 0.0], [-9.228, 5.328, 0.0], [0.0, 0.0, 48.001]], "sites_fractional": [["Si", 0.0001, 0.5021, 0.5705], ["Si", 0.1614, 0.835, 0.5713], ["Si", 0.0034, 0.0007, 0.5699], ["Si", 0.1762, 0.3389, 0.5709], ["Si", 0.3338, 0.6744, 0.5708], ["Si", 0.3332, 0.1635, 0.5689], ["Si", 0.4965, 0.5053, 0.5694], ["Si", 0.6651, 0.827, 0.571], ["Si", 0.5043, 0.9995, 0.5714], ["Si", 0.6588, 0.3333, 0.5727], ["Si", 0.8321, 0.6639, 0.5704], ["Si", 0.8456, 0.1694, 0.5725], ["C", 0.1657, 0.6698, 0.558], ["C", 0.3341, 0.997, 0.5577], ["C", 0.1683, 0.1685, 0.5567], ["C", 0.3321, 0.5064, 0.5569], ["C", 0.5028, 0.8342, 0.5574], ["C", 0.4973, 0.3354, 0.5575], ["C", 0.668, 0.6651, 0.5572], ["C", 0.8324, 0.9978, 0.5588], ["C", 0.6723, 0.1704, 0.5607], ["C", 0.8293, 0.4957, 0.5582], ["C", 0.997, 0.8327, 0.5569], ["C", 0.0056, 0.3375, 0.5585], ["Si", 0.1667, 0.6675, 0.5186], ["Si", 0.3329, 0.9983, 0.5185], ["Si", 0.167, 0.1671, 0.5181], ["Si", 0.3323, 0.5009, 0.5181], ["Si", 0.5004, 0.8333, 0.5184], ["Si", 0.4998, 0.334, 0.5184], ["Si", 0.6672, 0.6663, 0.5182], ["Si", 0.8325, 0.9991, 0.5189], ["Si", 0.6682, 0.1676, 0.5196], ["Si", 0.8318, 0.4984, 0.5187], ["Si", 0.9993, 0.8332, 0.5182], ["Si", 0.0012, 0.3343, 0.5188], ["C", 0.1667, 0.5, 0.5055], ["C", 0.3333, 0.8333, 0.5055], ["C", 0.1667, 1.0, 0.5055], ["C", 0.3333, 0.3333, 0.5055], ["C", 0.5, 0.6667, 0.5055], ["C", 0.5, 0.1667, 0.5055], ["C", 0.6667, 0.5, 0.5055], ["C", 0.8333, 0.8333, 0.5055], ["C", 0.6667, 1.0, 0.5055], ["C", 0.8333, 0.3333, 0.5055], ["C", 0.0, 0.6667, 0.5055], ["C", 0.0, 0.1667, 0.5055], ["Si", 0.1667, 0.5, 0.466], ["Si", 0.3333, 0.8333, 0.466], ["Si", 0.1667, 1.0, 0.466], ["Si", 0.3333, 0.3333, 0.466], ["Si", 0.5, 0.6667, 0.466], ["Si", 0.5, 0.1667, 0.466], ["Si", 0.6667, 0.5, 0.466], ["Si", 0.8333, 0.8333, 0.466], ["Si", 0.6667, 1.0, 0.466], ["Si", 0.8333, 0.3333, 0.466], ["Si", 0.0, 0.6667, 0.466], ["Si", 0.0, 0.1667, 0.466], ["C", 0.1667, 0.6667, 0.4529], ["C", 0.3333, 0.0, 0.4529], ["C", 0.1667, 0.1667, 0.4529], ["C", 0.3333, 0.5, 0.4529], ["C", 0.5, 0.8333, 0.4529], ["C", 0.5, 0.3333, 0.4529], ["C", 0.6667, 0.6667, 0.4529], ["C", 0.8333, 0.0, 0.4529], ["C", 0.6667, 0.1667, 0.4529], ["C", 0.8333, 0.5, 0.4529], ["C", 0.0, 0.8333, 0.4529], ["C", 0.0, 0.3333, 0.4529], ["Si", 0.1667, 0.6667, 0.4135], ["Si", 0.3333, 0.0, 0.4135], ["Si", 0.1667, 0.1667, 0.4135], ["Si", 0.3333, 0.5, 0.4135], ["Si", 0.5, 0.8333, 0.4135], ["Si", 0.5, 0.3333, 0.4135], ["Si", 0.6667, 0.6667, 0.4135], ["Si", 0.8333, 0.0, 0.4135], ["Si", 0.6667, 0.1667, 0.4135], ["Si", 0.8333, 0.5, 0.4135], ["Si", 0.0, 0.8333, 0.4135], ["Si", 0.0, 0.3333, 0.4135], ["C", 1.0, 0.5, 0.4005], ["C", 0.1667, 0.8333, 0.4005], ["C", 0.0, 0.0, 0.4005], ["C", 0.1667, 0.3333, 0.4005], ["C", 0.3333, 0.6667, 0.4005], ["C", 0.3333, 0.1667, 0.4005], ["C", 0.5, 0.5, 0.4005], ["C", 0.6667, 0.8333, 0.4005], ["C", 0.5, 1.0, 0.4005], ["C", 0.6667, 0.3333, 0.4005], ["C", 0.8333, 0.6667, 0.4005], ["C", 0.8333, 0.1667, 0.4005], ["Si", 1.0, 0.5, 0.3611], ["Si", 0.1667, 0.8333, 0.3611], ["Si", 0.0, 0.0, 0.3611], ["Si", 0.1667, 0.3333, 0.3611], ["Si", 0.3333, 0.6667, 0.3611], ["Si", 0.3333, 0.1667, 0.3611], ["Si", 0.5, 0.5, 0.3611], ["Si", 0.6667, 0.8333, 0.3611], ["Si", 0.5, 1.0, 0.3611], ["Si", 0.6667, 0.3333, 0.3611], ["Si", 0.8333, 0.6667, 0.3611], ["Si", 0.8333, 0.1667, 0.3611], ["C", 0.1667, 0.6667, 0.348], ["C", 0.3333, 0.0, 0.348], ["C", 0.1667, 0.1667, 0.348], ["C", 0.3333, 0.5, 0.348], ["C", 0.5, 0.8333, 0.348], ["C", 0.5, 0.3333, 0.348], ["C", 0.6667, 0.6667, 0.348], ["C", 0.8333, 0.0, 0.348], ["C", 0.6667, 0.1667, 0.348], ["C", 0.8333, 0.5, 0.348], ["C", 0.0, 0.8333, 0.348], ["C", 0.0, 0.3333, 0.348], ["H", 0.1667, 0.6667, 0.3257], ["H", 0.3333, 0.0, 0.3257], ["H", 0.1667, 0.1667, 0.3257], ["H", 0.3333, 0.5, 0.3257], ["H", 0.5, 0.8333, 0.3257], ["H", 0.5, 0.3333, 0.3257], ["H", 0.6667, 0.6667, 0.3257], ["H", 0.8333, 0.0, 0.3257], ["H", 0.6667, 0.1667, 0.3257], ["H", 0.8333, 0.5, 0.3257], ["H", 0.0, 0.8333, 0.3257], ["H", 0.0, 0.3333, 0.3257], ["Si", 0.9962, 0.5024, 0.9991], ["Si", 0.1661, 0.8334, 0.0005], ["Si", 0.9971, 0.9984, 0.9976], ["Si", 0.1645, 0.3417, 0.9974], ["Si", 0.3292, 0.6675, 0.9987], ["Si", 0.3376, 0.1731, 0.9992], ["Si", 0.5004, 0.5033, 0.0002], ["Si", 0.6687, 0.8311, 0.0006], ["Si", 0.5005, 0.0006, 0.0072], ["Si", 0.6591, 0.3232, 0.0011], ["Si", 0.8308, 0.6608, 0.0004], ["Si", 0.8296, 0.1675, 0.0004], ["C", 0.1637, 0.6679, 0.0138], ["C", 0.3335, 0.003, 0.0131], ["C", 0.1654, 0.1688, 0.0096], ["C", 0.3328, 0.5005, 0.0127], ["C", 0.5009, 0.8329, 0.0125], ["C", 0.4997, 0.3359, 0.0135], ["C", 0.6673, 0.6663, 0.0143], ["C", 0.834, 0.0016, 0.012], ["C", 0.6668, 0.1647, 0.0158], ["C", 0.8285, 0.4942, 0.013], ["C", 0.9981, 0.8335, 0.0123], ["C", 0.9975, 0.3344, 0.0124], ["Si", 0.1653, 0.6661, 0.0523], ["Si", 0.3331, 0.0006, 0.0531], ["Si", 0.1664, 0.1678, 0.0511], ["Si", 0.3326, 0.4994, 0.0518], ["Si", 0.5, 0.8325, 0.0529], ["Si", 0.5, 0.3346, 0.0525], ["Si", 0.667, 0.6662, 0.0528], ["Si", 0.8341, 0.0003, 0.0519], ["Si", 0.6675, 0.1667, 0.0542], ["Si", 0.8327, 0.4989, 0.0523], ["Si", 0.999, 0.833, 0.052], ["Si", 0.0001, 0.3339, 0.0518], ["C", 0.1667, 0.5, 0.0655], ["C", 0.3333, 0.8333, 0.0655], ["C", 0.1667, 1.0, 0.0655], ["C", 0.3333, 0.3333, 0.0655], ["C", 0.5, 0.6667, 0.0655], ["C", 0.5, 0.1667, 0.0655], ["C", 0.6667, 0.5, 0.0655], ["C", 0.8333, 0.8333, 0.0655], ["C", 0.6667, 1.0, 0.0655], ["C", 0.8333, 0.3333, 0.0655], ["C", 0.0, 0.6667, 0.0655], ["C", 0.0, 0.1667, 0.0655], ["Si", 0.1667, 0.5, 0.1049], ["Si", 0.3333, 0.8333, 0.1049], ["Si", 0.1667, 1.0, 0.1049], ["Si", 0.3333, 0.3333, 0.1049], ["Si", 0.5, 0.6667, 0.1049], ["Si", 0.5, 0.1667, 0.1049], ["Si", 0.6667, 0.5, 0.1049], ["Si", 0.8333, 0.8333, 0.1049], ["Si", 0.6667, 1.0, 0.1049], ["Si", 0.8333, 0.3333, 0.1049], ["Si", 0.0, 0.6667, 0.1049], ["Si", 0.0, 0.1667, 0.1049], ["C", 0.1667, 0.6667, 0.118], ["C", 0.3333, 0.0, 0.118], ["C", 0.1667, 0.1667, 0.118], ["C", 0.3333, 0.5, 0.118], ["C", 0.5, 0.8333, 0.118], ["C", 0.5, 0.3333, 0.118], ["C", 0.6667, 0.6667, 0.118], ["C", 0.8333, 0.0, 0.118], ["C", 0.6667, 0.1667, 0.118], ["C", 0.8333, 0.5, 0.118], ["C", 0.0, 0.8333, 0.118], ["C", 0.0, 0.3333, 0.118], ["Si", 0.1667, 0.6667, 0.1574], ["Si", 0.3333, 0.0, 0.1574], ["Si", 0.1667, 0.1667, 0.1574], ["Si", 0.3333, 0.5, 0.1574], ["Si", 0.5, 0.8333, 0.1574], ["Si", 0.5, 0.3333, 0.1574], ["Si", 0.6667, 0.6667, 0.1574], ["Si", 0.8333, 0.0, 0.1574], ["Si", 0.6667, 0.1667, 0.1574], ["Si", 0.8333, 0.5, 0.1574], ["Si", 0.0, 0.8333, 0.1574], ["Si", 0.0, 0.3333, 0.1574], ["C", 1.0, 0.5, 0.1704], ["C", 0.1667, 0.8333, 0.1704], ["C", 0.0, 0.0, 0.1704], ["C", 0.1667, 0.3333, 0.1704], ["C", 0.3333, 0.6667, 0.1704], ["C", 0.3333, 0.1667, 0.1704], ["C", 0.5, 0.5, 0.1704], ["C", 0.6667, 0.8333, 0.1704], ["C", 0.5, 1.0, 0.1704], ["C", 0.6667, 0.3333, 0.1704], ["C", 0.8333, 0.6667, 0.1704], ["C", 0.8333, 0.1667, 0.1704], ["Si", 1.0, 0.5, 0.2098], ["Si", 0.1667, 0.8333, 0.2098], ["Si", 0.0, 0.0, 0.2098], ["Si", 0.1667, 0.3333, 0.2098], ["Si", 0.3333, 0.6667, 0.2098], ["Si", 0.3333, 0.1667, 0.2098], ["Si", 0.5, 0.5, 0.2098], ["Si", 0.6667, 0.8333, 0.2098], ["Si", 0.5, 1.0, 0.2098], ["Si", 0.6667, 0.3333, 0.2098], ["Si", 0.8333, 0.6667, 0.2098], ["Si", 0.8333, 0.1667, 0.2098], ["C", 0.1667, 0.6667, 0.223], ["C", 0.3333, 0.0, 0.223], ["C", 0.1667, 0.1667, 0.223], ["C", 0.3333, 0.5, 0.223], ["C", 0.5, 0.8333, 0.223], ["C", 0.5, 0.3333, 0.223], ["C", 0.6667, 0.6667, 0.223], ["C", 0.8333, 0.0, 0.223], ["C", 0.6667, 0.1667, 0.223], ["C", 0.8333, 0.5, 0.223], ["C", 0.0, 0.8333, 0.223], ["C", 0.0, 0.3333, 0.223], ["H", 0.1667, 0.6667, 0.2452], ["H", 0.3333, 0.0, 0.2452], ["H", 0.1667, 0.1667, 0.2452], ["H", 0.3333, 0.5, 0.2452], ["H", 0.5, 0.8333, 0.2452], ["H", 0.5, 0.3333, 0.2452], ["H", 0.6667, 0.6667, 0.2452], ["H", 0.8333, 0.0, 0.2452], ["H", 0.6667, 0.1667, 0.2452], ["H", 0.8333, 0.5, 0.2452], ["H", 0.0, 0.8333, 0.2452], ["H", 0.0, 0.3333, 0.2452], ["O", 0.366, 0.191, 0.9655], ["O", 0.0161, 0.7784, 0.6914], ["O", 0.7489, 0.3419, 0.7955], ["O", 0.7991, 0.7958, 0.6666], ["B", 0.4875, 0.0527, 0.7156], ["O", 0.7002, 0.1019, 0.6529], ["B", 0.6533, 0.7404, 0.6682], ["N", 0.7231, 0.0086, 0.789], ["N", 0.6358, 0.2898, 0.8745], ["O", 0.5238, 0.5215, 0.9658], ["B", 0.1118, 0.0587, 0.7958], ["O", 0.7977, 0.7048, 0.7289], ["Si", 0.0408, 0.1749, 0.6194], ["O", 0.6216, 0.3246, 0.607], ["Si", 0.2915, 0.7167, 0.9049], ["N", 0.8131, 0.6415, 0.9646], ["O", 0.3394, 0.7028, 0.6053], ["O", 0.6866, 0.6975, 0.9209], ["Si", 0.9001, 0.5743, 0.943], ["B", 0.4422, 0.7081, 0.6939], ["O", 0.015, 0.7124, 0.9245], ["O", 0.52, 0.8379, 0.7706], ["N", 0.4765, 0.5232, 0.6045], ["O", 0.4786, 0.1435, 0.6485], ["O", 0.7866, 0.4675, 0.9202], ["B", 0.7572, 0.3255, 0.7117], ["Si", 0.0752, 0.3823, 0.8269], ["O", 0.4584, 0.7496, 0.9034], ["B", 0.4976, 0.2457, 0.9518], ["N", 0.1444, 0.0896, 0.8251], ["B", 0.571, 0.6581, 0.6187], ["O", 0.1534, 0.3709, 0.9638], ["B", 0.7685, 0.1749, 0.6769], ["O", 0.2855, 0.7164, 0.8184], ["O", 0.68, 0.5159, 0.7705], ["B", 0.1464, 0.9114, 0.7647], ["O", 0.1825, 0.4347, 0.7997], ["O", 0.1357, 0.5371, 0.7535], ["O", 0.4684, 0.7067, 0.8548], ["O", 0.7989, 0.1673, 0.967], ["N", 0.1226, 0.8281, 0.6073], ["B", 0.9393, 0.7443, 0.7362], ["O", 0.2419, 0.7157, 0.8731], ["O", 0.8409, 0.6519, 0.6047], ["O", 0.7097, 0.201, 0.9243], ["O", 0.0326, 0.1035, 0.8691], ["O", 0.0304, 0.1776, 0.6525], ["B", 0.3512, 0.3981, 0.6183], ["O", 0.2509, 0.3767, 0.7503], ["B", 0.5059, 0.2243, 0.8626], ["B", 0.385, 0.414, 0.7408], ["B", 0.4143, 0.8322, 0.6189], ["N", 0.5043, 0.9761, 0.6067], ["O", 0.3233, 0.5782, 0.6841], ["B", 0.8837, 0.4431, 0.8044], ["O", 0.9648, 0.5687, 0.7902], ["O", 0.5004, 0.5539, 0.7398], ["Si", 0.6704, 0.6635, 0.9538], ["N", 0.6266, 0.2624, 0.9669], ["B", 0.0047, 0.9771, 0.9361], ["O", 0.9699, 0.2609, 0.7703], ["O", 0.9767, 0.6403, 0.7386], ["B", 0.0807, 0.9306, 0.6198], ["O", 0.6741, 0.8075, 0.9671], ["B", 0.9672, 0.1195, 0.6778], ["B", 0.7155, 0.2111, 0.9523], ["Si", 0.1684, 0.5276, 0.9518], ["O", 0.3947, 0.078, 0.7283], ["O", 0.503, 0.2326, 0.7677], ["B", 0.749, 0.8223, 0.9061], ["N", 0.9797, 0.1951, 0.8264], ["Si", 0.6732, 0.361, 0.7676], ["O", 0.3988, 0.3001, 0.7307], ["B", 0.2635, 0.0652, 0.8362], ["Si", 0.6608, 0.3093, 0.9079], ["Si", 0.2978, 0.8637, 0.8051], ["Si", 0.1351, 0.3998, 0.7676], ["B", 0.964, 0.0284, 0.8895], ["O", 0.901, 0.1777, 0.6051], ["N", 0.3158, 0.6665, 0.9649], ["O", 0.6507, 0.7902, 0.6048], ["O", 0.9836, 0.0347, 0.785], ["Si", 0.6672, 0.6336, 0.7517], ["N", 0.8965, 0.949, 0.9126], ["O", 0.6848, 0.8303, 0.8822], ["N", 0.7382, 0.344, 0.7371], ["N", 0.0306, 0.0171, 0.6057], ["Si", 0.9867, 0.6571, 0.6183], ["O", 0.4712, 0.9862, 0.8009], ["B", 0.6599, 0.8648, 0.7755], ["O", 0.1166, 0.6213, 0.6867], ["O", 0.3959, 0.3364, 0.6388], ["Si", 0.904, 0.1256, 0.793], ["O", 0.0014, 0.525, 0.6045], ["O", 0.9791, 0.9907, 0.9631], ["O", 0.5681, 0.6586, 0.6469], ["O", 0.972, 0.6347, 0.6513], ["O", 0.947, 0.421, 0.827], ["O", 0.2385, 0.9284, 0.8282], ["O", 0.769, 0.3025, 0.6852], ["O", 0.1949, 0.476, 0.8505], ["Si", 0.5377, 0.0331, 0.6411], ["Si", 0.9683, 0.8821, 0.6747], ["B", 0.4306, 0.2067, 0.7433], ["O", 0.295, 0.8573, 0.9194], ["B", 0.5667, 0.9604, 0.7878], ["N", 0.9987, 0.5145, 0.9628], ["O", 0.1317, 0.9901, 0.9266], ["O", 0.5072, 0.2718, 0.9245], ["O", 0.343, 0.1494, 0.6025], ["O", 0.4261, 0.8565, 0.6477], ["B", 0.5342, 0.7593, 0.8798], ["B", 0.0377, 0.6796, 0.6767], ["B", 0.2513, 0.6512, 0.6929], ["O", 0.5866, 0.7621, 0.6908], ["O", 0.2062, 0.0426, 0.7787], ["O", 0.0363, 0.8803, 0.7462], ["O", 0.1804, 0.5568, 0.9182], ["O", 0.8709, 0.1521, 0.6891], ["N", 0.195, 0.8137, 0.7741], ["N", 0.2013, 0.3295, 0.6073], ["B", 0.0553, 0.1297, 0.839], ["O", 1.0, 0.0263, 0.6914], ["O", 0.3652, 0.7699, 0.7064], ["Si", 0.2966, 0.6527, 0.8482], ["O", 0.5821, 0.0445, 0.7025], ["Si", 0.1603, 0.8569, 0.9341], ["N", 0.3771, 0.1665, 0.8512], ["Si", 0.4677, 0.2466, 0.6251], ["Si", 0.0739, 0.6391, 0.7642], ["O", 0.7049, 0.7699, 0.772], ["O", 0.1754, 0.8583, 0.9674], ["O", 0.0751, 0.9299, 0.6481]]}, "definitions": "The barrier for holes is the channel's valence edge less the insulator's, and that for electrons is the insulator's conduction edge less the channel's. By our own rule, the glass's valence edge passes over one filled level for every 20 anions, which in oxides usually puts it 0.2 to 0.7 eV under the highest, and with nitrogen can put it further. Its conduction edge passes over up to as many empty levels that are spread over fewer than ten atoms.", "run_times": ["r²SCAN and HSE06 on the channel's crystal (8 atoms): 8 s on 16 vCPUs (Intel Xeon).", "melt, quench and vibrations of the glass with PET-MAD, 6 runs (127 atoms): 1,060 to 2,580 s each on 4 vCPUs (AMD EPYC, Intel Xeon).", "r²SCAN relaxation of the glass in the DFT code, 6 runs (127 atoms): 140 to 562 s each on 16 vCPUs (AMD EPYC, Intel Xeon).", "levels of the glass in the DFT code, once with HSE06 and twice with dielectric-dependent PBE0, 6 runs (127 atoms): 195 to 533 s each on 16 vCPUs (AMD EPYC, Intel Xeon).", "melt and quench of the insulator on the channel with PET-MAD, 10 runs (301 atoms): 1,442 to 1,920 s each on 16 vCPUs (AMD EPYC).", "r²SCAN relaxation of the stack in the DFT code, 10 runs (397 atoms): 158 to 497 s each on 16 vCPUs (AMD EPYC, Intel Xeon)."]}